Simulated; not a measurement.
{"formula": "RbKMg2As2", "space_group": "P4mm", "property": "band gap", "method": {"name": "HSE06, without phonons or spin–orbit coupling, but for the values that name the coupling", "program": "dft", "known_error": "In our tests on 150 semiconductors to which it gave 1 to 4 eV, HSE06 missed the measured gap by 0.3 eV on average, and was up to about 1 eV too narrow in ionic ones."}, "notes": ["In our tests on 16 gaps under 4 eV, HSE06 with the coupling was 0.2 eV narrower than measured on average, and it can be 1 eV narrower in an ionic crystal."], "structure": {"cell": {"a": 4.559, "c": 7.889}, "sites": [["Rb", "1a", 0, 0, 0], ["K", "1b", 0.5, 0.5, 0.2835], ["Mg", "2c", 0.5, 0, 0.6352], ["As", "1a", 0, 0, 0.4488], ["As", "1b", 0.5, 0.5, 0.8203]], "relaxed_in": "r²SCAN+rVV10", "starting_structure": "a calculated one from the Open Quantum Materials Database"}, "values": {"band_gap_eV": 1.9, "gap_type": "indirect", "valence_top_at": "Z", "conduction_bottom_at": "Γ", "least_direct_gap_eV": 1.97, "least_direct_gap_at": "Γ", "band_gap_with_spin_orbit_eV": 1.82}, "ground_state": {"method": "r²SCAN+rVV10", "program": "dft", "energy_above_hull_meV_per_atom": 3, "band_gap_eV": 1.68, "magnetic_order": "none"}, "notes_on_the_results": {"notes": ["The gap with spin–orbit coupling is HSE06's, less the 0.08 eV that the coupling takes from the gap in r²SCAN on this structure."]}, "run_times": {"this_property": ["HSE06 single point with band energies (6 atoms, 75 k-points, bands at 1 k-point): 6 s on 16 vCPUs (AMD EPYC).", "r²SCAN single point, 2 runs (6 atoms): 7 s (75 k-points) and 8 s (216 k-points) on 4 vCPUs.", "r²SCAN single point with band energies, 2 runs (6 atoms, 75 k-points): 6 s (bands at 12 k-points) and 12 s (bands at 64 k-points) on 4 vCPUs (AMD EPYC).", "r²SCAN+SOC single point with band energies (6 atoms, 75 k-points, with a search for the band edges over many further k-points): 9 s on 16 vCPUs (AMD EPYC).", "Together these used 6.2 vCPU-minutes.", "Of these, the runs added for a study of the band edges with spin–orbit coupling (methods run: r²SCAN, r²SCAN+SOC) used 4.6 vCPU-minutes.", "A calculation may also rest on runs that weren't added for it."]}}